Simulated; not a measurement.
{"formula": "Sc3ZrO6", "space_group": "P2_1/m", "property": "lattice thermal conductivity", "of": {"temperature_K": 300}, "method": {"name": "the phonons' Boltzmann equation with three-phonon, four-phonon and isotope scattering but none by electrons, and wave-like tunnelling between branches, on forces from r²SCAN", "program": "The DFT code, phono3py 4.13 and FourPhonon 1.3, with our own scripts for the force constants", "known_error": "In our test on six metals, against the lattice's part in published calculations that have the electrons' scattering, three came within 15% and three were about 2 to 4 times too high, and four carbides and nitrides that we checked for their high values were 4 to 9 times too high."}, "notes": ["The crystal is taken as perfectly ordered, and any mixing of its elements on one kind of site, as in a solid solution, would usually lower the conductivity, and greatly if their masses differ widely.", "The conductivity is a mean over directions, for the perfect lattice as it is at 0 K, whether or not that survives to this temperature.", "The force constants were fitted to the forces in 70 randomly displaced supercells, without the long-range forces of Born charges, which need a gap.", "In r²SCAN the crystal has no gap, or one of under 0.1 eV. Heat that electrons carry, which is most of a good metal's, is left out, and so is their scattering of phonons. In our test, InAs, InSb and black phosphorus, whose calculated gaps are under 0.1 eV, came within 13% of their measured conductivities. Cu, TiC and θ-TaN came within 15% of the lattice's part in published calculations that have that scattering, but W was 4 times as high. Al was about 2 to 3.5 times as high as published even without it. TiN, HfN, TaC and NbC, which were checked for their high values, were 4 to 9 times as high as published lattice parts.", "The strongest bonds set the cubic forces' share, which says little of a loosely held atom.", "The carriers' medians are weighted by the heat that each mode carries, and that of the free path needn't be the product of the other two. These medians follow whichever modes still carry the heat, so more scattering can raise them.", "Branches are counted from the lowest at each wavevector.", "The phonons' mesh has 325 wavevectors, and a listed mode's share of the heat is that of all its equivalent wavevectors together. The modes nearest Γ also stand for the longer waves that the mesh misses, so their shares, and those of the lowest frequencies, depend on the mesh.", "Tunnelling between branches is in the conductivity, and is left out of the shares of the heat and of the medians.", "The grains' walls are taken to scatter every phonon. The values by axis within one grain have the bulk crystal's tunnelling.", "An element's sites are numbered in the order in which the structure lists them.", "The heat capacity and the diffusivity too are the vibrations' alone.", "The supercells' electrons are smeared by 0.2 eV, which weakens any anomaly that comes from the Fermi surface.", "Wavevectors q are in the reciprocal axes of the conventional cell."], "structure": {"cell": {"a": 8.507, "b": 3.117, "c": 8.731, "beta": 107.01}, "sites": [["Sc", "2e", 0.0669, 0.25, 0.169], ["Sc", "2e", 0.3308, 0.25, 0.9165], ["Sc", "2e", 0.8217, 0.25, 0.4909], ["Zr", "2e", 0.451, 0.25, 0.3085], ["O", "2e", 0.0319, 0.25, 0.3929], ["O", "2e", 0.097, 0.25, 0.9338], ["O", "2e", 0.3848, 0.25, 0.5347], ["O", "2e", 0.5789, 0.25, 0.9077], ["O", "2e", 0.6867, 0.25, 0.2468], ["O", "2e", 0.762, 0.25, 0.7239]], "relaxed_in": "r²SCAN", "starting_structure": "a calculated one from the Alexandria database"}, "values": {"conductivity_W_per_m_K": 9.2, "conductivity_by_axis_W_per_m_K": {"a": 6.5, "b": 13, "c": 8.3}, "isotopically_pure_conductivity_W_per_m_K": 9.2, "conductivity_in_100_nm_grains_W_per_m_K": 6.7, "conductivity_by_axis_within_one_100_nm_grain_W_per_m_K": {"a": 4.5, "b": 10, "c": 5.6}, "frequency_below_which_heat_is_carried_in_100_nm_grains_cm-1": {"50%": 132, "90%": 282}, "percent_of_heat_by_the_lowest_three_branches_in_100_nm_grains": 47, "lattice_thermal_diffusivity_mm2_per_s": 3.2, "isochoric_heat_capacity_MJ_per_m3_K": 2.88, "heat_carriers": {"median_free_path_nm": 22, "median_speed_km_per_s": 3.8, "median_lifetime_ps": 5.9, "percent_of_heat_capacity_that_carries_half_the_heat": 1.4}, "frequency_below_which_heat_is_carried_cm-1": {"50%": 103, "90%": 260}, "percent_of_heat_by_frequency_cm-1": {"0 to 50": 14, "50 to 100": 36, "100 to 150": 19, "150 to 200": 12, "200 to 250": 9, "250 to 300": 6, "300 to 350": 2, "over 350": 4}, "percent_of_heat_by_branch": {"1": 20, "2": 22, "3": 18, "4": 5, "5": 3, "6": 3, "7 to 60": 30}, "modes_that_carry_the_most_heat": [{"branch": 3, "at": "q = (0, 0, 1/5)", "equivalent_wavevectors": 2, "frequency_cm-1": 67, "speed_km_per_s": 8.1, "lifetime_ps": 22, "percent_of_heat": 3.4}, {"branch": 3, "at": "q = (1/5, 0, 0)", "equivalent_wavevectors": 2, "frequency_cm-1": 66, "speed_km_per_s": 7.8, "lifetime_ps": 17, "percent_of_heat": 2.5}, {"branch": 1, "at": "q = (0, 0, 1/5)", "equivalent_wavevectors": 2, "frequency_cm-1": 37, "speed_km_per_s": 4.5, "lifetime_ps": 50, "percent_of_heat": 2.4}, {"branch": 3, "at": "q = (0, 1/13, 0)", "equivalent_wavevectors": 2, "frequency_cm-1": 64, "speed_km_per_s": 7.5, "lifetime_ps": 16, "percent_of_heat": 2.2}, {"branch": 1, "at": "q = (1/5, 1/13, 0)", "equivalent_wavevectors": 4, "frequency_cm-1": 50, "speed_km_per_s": 4.6, "lifetime_ps": 24, "percent_of_heat": 2.1}, {"branch": 2, "at": "q = (1/5, 0, 0)", "equivalent_wavevectors": 2, "frequency_cm-1": 36, "speed_km_per_s": 4.4, "lifetime_ps": 44, "percent_of_heat": 2.1}, {"branch": 2, "at": "q = (0, 1/13, 1/5)", "equivalent_wavevectors": 4, "frequency_cm-1": 49, "speed_km_per_s": 4.2, "lifetime_ps": 26, "percent_of_heat": 2.0}, {"branch": 3, "at": "q = (1/5, 0, −1/5)", "equivalent_wavevectors": 2, "frequency_cm-1": 78, "speed_km_per_s": 7.3, "lifetime_ps": 14, "percent_of_heat": 1.8}], "heat_capacity_weighted_anharmonic_linewidth_percent_of_frequency": 1.2, "cubic_forces_at_classical_thermal_displacements_percent_of_harmonic": 14, "four_phonon_percent_of_heat_carrying_phonons_scattering": 3, "tunnelling_percent_of_conductivity": 6}, "ground_state": {"method": "r²SCAN", "program": "dft", "energy_above_hull_meV_per_atom": 70, "magnetic_order": "none"}, "notes_on_the_results": {"notes": ["The conductivity would be 3% higher without four-phonon scattering, and 1% lower in the relaxation-time approximation.", "Our own correction for the longest sound waves, which phono3py's mesh samples poorly, gives 13% of the conductivity.", "Tunnelling isn't calculated again for the mean values without four-phonon scattering, with one isotope of each element and in grains, but is held at 0.57 W/(m K).", "By the fitted force constants, the lowest optical mode at Γ is 105 cm⁻¹, moving the atoms mostly along b, with 63% of its kinetic energy on Sc (23% on Sc2 and 20% on Sc3), 27% on O and 11% on Zr; and the lowest mode of the waves that double the cell, at q = (1/2, 0, 0), is 63 cm⁻¹, moving the atoms mostly along b, with 43% of its kinetic energy on Zr, 31% on Sc (30% on Sc2) and 26% on O.", "A separate calculation of its harmonic spectrum, by frozen waves, found no imaginary mode at its own wavevectors."]}, "run_times": {"this_property": ["Drawing of randomly displaced supercells: 2 s on 4 vCPUs (AMD EPYC).", "r²SCAN single point, 74 runs: from 22 s (60 atoms, 3×3×3 k-mesh) to 2.6 min (100 atoms, 48 k-points) on 16 vCPUs (AMD EPYC), summing to 70 min.", "phono3py and FourPhonon, phonon Boltzmann transport with three-phonon scattering and randomly sampled four-phonon processes, after a fit of force constants to given forces (20 atoms, 325 three-phonon q-points): 7.2 min on 16 vCPUs (AMD EPYC).", "Together these used 21 vCPU-hours."]}}